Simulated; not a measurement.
{"formula": "Ca3Co2O7", "space_group": "Cc", "property": "orbital make-up of the electronic states", "method": {"name": "r²SCAN+U (U = 2.3 eV on Co), with Löwdin's projections of the states", "program": "our DFT code", "known_error": "In our tests on eleven compounds of Cr to Ni, VASP's U, which acts on other orbitals than our DFT code's, gave the d states 1 to 9 points more of the valence edge, in one made the lowest empty state another band's, and moved the d states' centre up by up to 0.4 eV and the anion's p down by up to 0.6 in the five where those were compared, while another choice of orbitals often changes a share by 10 to 60% of itself."}, "notes": ["Our DFT code projects the states on free atoms' orbitals, made orthogonal by Löwdin's method, and our own script averages over energy, so counts and shares are approximate.", "A shell's centre is the mean energy of the middle 80% of its filled states, over all its element's atoms, and its marks are the means around their 10% and 90% points. Its count includes its share of the bonds, so a formally empty shell has one too.", "What a shell has below the lowest energy that is counted, as in the 2s bands of N, O and F, is left out, so its count can be short.", "Energies are from the valence-band top, and states are counted down to −12 eV. A shell may have gaps between its marks, so its centre is a mean and needn't be a level. Weight in a distant band can pull a mark far out, and the centre too.", "The U lowers the filled states of the shell that it acts on and raises the empty ones, so these figures depend on its size.", "The shares of the highest filled and the lowest empty state are means over any states that are degenerate with them. Those within 0.3 eV can differ, since a flatter band nearby can outweigh that state.", "The rest of the states lies in shells that aren't named, such as most elements' outer s, or in no orbital, as between the atoms. Most metals' empty p shells aren't projected on, so their neighbours' counts and shares take in part of that weight.", "The empty d shell of Ca is projected on for the shares, and not for the counts.", "The d shell of Ca is wide enough to take in part of the neighbours' states, so its weight in the filled states can be too high.", "The remaining notes are on the crystal's structure and ground state.", "In our tests on oxides, the gap in r²SCAN with a U missed measured ones by 0.5 eV on average, and was about as often too wide as too narrow.", "r²SCAN+U can choose the wrong magnetic order, or give one to a crystal that really has none."], "caution": "The crystal's structure or ground state is in some doubt; see the notes after the results.", "values": {"filled_shells": {"Co 3d": {"electrons_per_atom": 6.9, "centre_eV": -4.04, "lower_mark_eV": -6.5, "upper_mark_eV": -0.9}, "O 2p": {"electrons_per_atom": 5.1, "centre_eV": -2.25, "lower_mark_eV": -5.1, "upper_mark_eV": -0.5}}, "shares_within_0.3_eV_of_the_valence_band_top_percent": {"O 2p": 77, "Co 3d": 18, "Ca 3d": 3, "the rest": 2}, "shares_within_0.3_eV_of_the_conduction_band_bottom_percent": {"O 2p": 49, "Co 3d": 45, "Ca 3d": 2, "the rest": 5}, "shares_of_the_highest_filled_state_percent": {"O 2p": 78, "Co 3d": 18, "Ca 3d": 2, "the rest": 3}, "shares_of_the_lowest_empty_state_percent": {"Co 3d": 59, "O 2p": 34, "Ca 3d": 2, "the rest": 5}}, "structure": {"cell": {"a": 19.335, "b": 5.202, "c": 5.311, "beta": 89.87}, "sites": [["Ca", "4a", 0, 0.2483, 0], ["Ca", "4a", 0.127, 0.2534, 0.4961], ["Ca", "4a", 0.309, 0.2537, 0.5809], ["Co", "4a", 0.2142, 0.2494, 0.0355], ["Co", "4a", 0.4098, 0.2504, 0.034], ["O", "4a", 0.0092, 0.2093, 0.5355], ["O", "4a", 0.1175, 0.2941, 0.0374], ["O", "4a", 0.2012, 0.0376, 0.7432], ["O", "4a", 0.2278, 0.4597, 0.3319], ["O", "4a", 0.3094, 0.1836, 0.022], ["O", "4a", 0.3976, 0.4699, 0.3555], ["O", "4a", 0.4196, 0.0201, 0.7363]], "relaxed_in": "r²SCAN+U (U = 2.3 eV on Co)", "starting_structure": "a calculated one from the Materials Project"}, "ground_state": {"method": "r²SCAN+U", "program": "our DFT code", "energy_above_hull_meV_per_atom": 83, "magnetic_order": "antiferromagnetic"}, "notes_on_the_results": {"notes": ["The remaining notes are on the crystal's structure and ground state.", "The electrons with a U may settle in several states, and this is the lowest that a search found in this cell."]}, "run_times": {"this_property": ["Our DFT code, r²SCAN+U single point with density of states, 2 runs (48 atoms, 54 k-points, 396-point k-mesh for the density of states, spin-polarised): 14 to 15 min each on 16 vCPUs (AMD EPYC).", "Of these, the runs added for the analysis of the shells (methods run: r²SCAN+U) used 3.7 vCPU-hours.", "Of these, the runs added for the analysis of the band edges (methods run: r²SCAN+U) used 3.9 vCPU-hours.", "A calculation may also rest on runs that weren't added for it."]}}